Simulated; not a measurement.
{"formula": "Bi7Ru3O18", "space_group": "Cm", "property": "relaxed structure and formation energy", "method": {"name": "r²SCAN", "program": "dft", "known_error": "On oxides and halides in our tests, it missed measured formation enthalpies by 0.07 eV per atom and volumes by 1% on average. Its competing phases and elements may have used any of our builds. Put on one zero, their energies agreed within 0.13 meV per atom in nine of ten, but about one magnetic run in fifty ended in another state."}, "notes": ["A learned potential took the relaxation's first steps, and DFT finished it. No distortion of lower symmetry was looked for, except any that an order of spins or orbitals brings, so the crystal may be unstable against one.", "The values with spin–orbit coupling rest on a further run, with no atom moved and the spins started along c. All the others leave it out. In our tests on four compounds of Pb, formation energies lay 0.12 eV per atom below measured enthalpies on average without the coupling, and 0.03 below with it.", "The hull is built from a list of measured and predicted phases of these elements, in the same method. Most of those were relaxed by a learned potential and then loosely by DFT, which in a few left the potential's cell as it was.", "In our tests the cohesive energies of 22 transition metals missed by 0.4 eV per atom on average, and a compound carries its elements' errors in proportion.", "Without spin–orbit coupling, which lowers free atoms of Tl, Pb, Bi and Po, the cohesive energy is too high.", "A label such as Bi1 counts that element's sites, in the structure's order.", "The formation energy is relative to rhombohedral Bi, hcp Ru and O₂ molecules.", "Our list of phases has no other structure of this formula, so none was compared.", "The magnetic orders were compared without spin–orbit coupling, which is strong on Ru, and can change which is lowest.", "r²SCAN can choose the wrong magnetic order, or give one to a crystal that really has none."], "caution": "Some of these results are doubtful; see the notes after them.", "structure": {"cell": {"a": 31.946, "b": 7.48, "c": 6.544, "beta": 95.2}, "sites": [["Bi", "2a", 0, 0, 0], ["Bi", "2a", 0.0891, 0, 0.6697], ["Bi", "2a", 0.1921, 0, 0.381], ["Bi", "2a", 0.2932, 0, 0.0451], ["Bi", "2a", 0.391, 0, 0.3603], ["Bi", "2a", 0.4784, 0, 0.9905], ["Bi", "2a", 0.5875, 0, 0.7567], ["Bi", "2a", 0.6753, 0, 0.3707], ["Bi", "2a", 0.7875, 0, 0.1315], ["Bi", "2a", 0.8959, 0, 0.264], ["Bi", "4b", 0.1996, 0.2497, 0.8543], ["Bi", "4b", 0.4925, 0.2448, 0.4945], ["Ru", "4b", 0.0842, 0.2508, 0.22], ["Ru", "4b", 0.2844, 0.2494, 0.582], ["Ru", "4b", 0.396, 0.2548, 0.7905], ["O", "2a", 0.0214, 0, 0.6609], ["O", "2a", 0.0702, 0, 0.281], ["O", "2a", 0.1721, 0, 0.6875], ["O", "2a", 0.2274, 0, 0.0305], ["O", "2a", 0.2684, 0, 0.6261], ["O", "2a", 0.4114, 0, 0.7271], ["O", "2a", 0.4557, 0, 0.3364], ["O", "2a", 0.5147, 0, 0.7128], ["O", "2a", 0.5965, 0, 0.1821], ["O", "2a", 0.6571, 0, 0.6886], ["O", "2a", 0.7229, 0, 0.1174], ["O", "2a", 0.7927, 0, 0.5278], ["O", "2a", 0.8859, 0, 0.8356], ["O", "2a", 0.961, 0, 0.267], ["O", "4b", 0.0222, 0.2892, 0.1695], ["O", "4b", 0.0729, 0.2876, 0.5144], ["O", "4b", 0.0875, 0.2085, 0.9364], ["O", "4b", 0.1438, 0.2122, 0.2936], ["O", "4b", 0.2215, 0.2857, 0.536], ["O", "4b", 0.2707, 0.2859, 0.8743], ["O", "4b", 0.2906, 0.211, 0.295], ["O", "4b", 0.3397, 0.2063, 0.6845], ["O", "4b", 0.3898, 0.2065, 0.0686], ["O", "4b", 0.409, 0.2863, 0.494], ["O", "4b", 0.4566, 0.2888, 0.8476]], "relaxed_in": "r²SCAN", "before_relaxation": {"source": "a guess, made by putting other elements into another crystal's structure, and relaxing or resizing it with learned potentials", "space_group": "Cm", "cell": {"a": 31.617, "b": 7.478, "c": 6.535, "beta": 95.27}, "sites": [["Bi", "2a", 0, 0, 0], ["Bi", "2a", 0.0866, 0, 0.6381], ["Bi", "2a", 0.1934, 0, 0.3788], ["Bi", "2a", 0.2874, 0, 0.0424], ["Bi", "2a", 0.3868, 0, 0.3103], ["Bi", "2a", 0.4801, 0, 0.9841], ["Bi", "2a", 0.5854, 0, 0.7272], ["Bi", "2a", 0.6744, 0, 0.3601], ["Bi", "2a", 0.7838, 0, 0.132], ["Bi", "2a", 0.8908, 0, 0.2239], ["Bi", "4b", 0.1939, 0.2508, 0.8531], ["Bi", "4b", 0.4814, 0.2504, 0.5004], ["Ru", "4b", 0.0858, 0.2509, 0.1879], ["Ru", "4b", 0.2821, 0.2503, 0.5826], ["Ru", "4b", 0.393, 0.2508, 0.772], ["O", "2a", 0.0177, 0, 0.6562], ["O", "2a", 0.0723, 0, 0.2457], ["O", "2a", 0.164, 0, 0.6727], ["O", "2a", 0.221, 0, 0.036], ["O", "2a", 0.2649, 0, 0.6313], ["O", "2a", 0.41, 0, 0.725], ["O", "2a", 0.4531, 0, 0.3172], ["O", "2a", 0.5117, 0, 0.6896], ["O", "2a", 0.5984, 0, 0.1402], ["O", "2a", 0.6553, 0, 0.6903], ["O", "2a", 0.717, 0, 0.1067], ["O", "2a", 0.788, 0, 0.5063], ["O", "2a", 0.8867, 0, 0.8469], ["O", "2a", 0.9578, 0, 0.2503], ["O", "4b", 0.0239, 0.2843, 0.1357], ["O", "4b", 0.0787, 0.2862, 0.4793], ["O", "4b", 0.0891, 0.2135, 0.8999], ["O", "4b", 0.1466, 0.2159, 0.2433], ["O", "4b", 0.2193, 0.2848, 0.5318], ["O", "4b", 0.2664, 0.2853, 0.8748], ["O", "4b", 0.2855, 0.2114, 0.2896], ["O", "4b", 0.3373, 0.2208, 0.6786], ["O", "4b", 0.3893, 0.2114, 0.0656], ["O", "4b", 0.4077, 0.2857, 0.4791], ["O", "4b", 0.4548, 0.2853, 0.8245]]}}, "values": {"formation_energy_eV_per_atom": -1.242, "energy_above_hull_meV_per_atom": 0, "cohesive_energy_eV_per_atom": 4.31, "band_gap_eV": 0.38, "gap_is_direct": false, "least_direct_gap_eV": 0.64, "density_g_per_cm3": 8.76, "volume_Å3_per_atom": 13.9, "magnetic_order": "antiferromagnetic", "kind_of_order_is_decided_in_this_method": true, "net_moment_μB_per_formula_unit": 0.0, "formation_energy_with_spin_orbit_eV_per_atom": -1.123, "band_gap_with_spin_orbit_eV": 0.34, "dimensions_of_bonding": 3, "is_polar": true, "nearest_neighbours_Å": {"Ru–O": 1.86, "Bi–O": 2.06}, "neighbours": {"Bi1, Bi2, Bi6 and Bi7": "7 O at 2.16 to 2.77 Å [more O from 3.26 Å]", "Bi3": "7 O at 2.16 to 2.79 Å", "Bi4 and Bi11": "6 O at 2.10 to 2.78 Å [more O from 3.28 Å]", "Bi5 and Bi9": "6 O (1 at 2.06 to 2.09 and 5 at 2.35 to 2.58 Å)", "Bi8": "7 O (6 at 2.21 to 2.41 and 1 at 2.70 Å)", "Bi10": "6 O (3 at 2.08 to 2.21 and 3 at 2.54 to 2.79 Å)", "Bi12": "8 O at 2.34 to 2.69 Å [BiO₈ cube]", "Ru1, Ru2 and Ru3": "6 O at 1.86 to 2.03 Å [RuO₆ octahedron, angles 80 to 98°]", "O1": "4 Bi (1 at 2.16, 2 at 2.34 and 1 at 2.38 Å)", "O2, O5 and O9": "2 Ru at 1.93 to 1.98 Å (143 to 151° apart) and 2 Bi at 2.56 to 2.79 Å", "O3 and O4": "4 Bi (3 at 2.10 to 2.33 and 1 at 2.64 to 2.65 Å)", "O6": "2 Ru at 2.02 Å (141° apart) and 2 Bi at 2.43 and 2.62 Å", "O7": "4 Bi (1 at 2.09, 2 at 2.36 and 1 at 2.44 Å)", "O8": "4 Bi (1 at 2.24, 1 at 2.31 and 2 at 2.39 Å)", "O10": "4 Bi (1 at 2.21, 1 at 2.31 and 2 at 2.50 Å)", "O11": "4 Bi (1 at 2.06, 1 at 2.35 and 2 at 2.61 Å)", "O12 and O13": "2 Ru at 1.89 to 1.93 Å (152° apart) and 1 Bi at 2.58 to 2.79 Å", "O14": "4 Bi (1 at 2.08, 1 at 2.23 and 2 at 2.57 Å, the nearest two 128° apart)", "O15, O16, O19, O20 and O25": "1 Ru at 1.96 to 2.02 Å and 3 Bi at 2.26 to 2.69 Å", "O17, O18, O21 and O23": "1 Ru at 1.88 to 1.94 Å and 2 Bi at 2.25 to 2.54 Å", "O22": "2 Ru at 1.86 and 1.90 Å (159° apart)", "O24": "1 Ru at 2.03 Å and 3 Bi (1 at 2.21, 1 at 2.36 and 1 at 2.69 Å)"}, "shortest_distances_of_other_pairs_Å": {"Bi–Ru": 3.37, "Bi–Bi": 3.49, "Ru–Ru": 3.67}, "lowest_mixture_of_other_formulas": [{"formula": "Bi4Ru2O11", "space_group": "P-1", "share_of_atoms": 0.911, "formation_energy_eV_per_atom": -1.231, "structure_is_by_analogy": true}, {"formula": "Bi2O3", "space_group": "P2_1/c", "share_of_atoms": 0.089, "formation_energy_eV_per_atom": -1.284, "structure_is_from": "the Materials Project"}], "energy_above_that_mixture_meV_per_atom": -7}, "notes_on_the_results": {"notes": ["Through its 6 to 8 O, each Bi shares edges with 4 to 10 Bi and 1 to 2 Ru, and corners with 0 to 5 Bi and 0 to 2 Ru. Through its 6 O, Ru1 shares edges with 5 Bi, and corners with 4 Bi and 2 Ru (Ru–O–Ru 143 to 151°). Through their 6 O, Ru2 and Ru3 each share edges with 4 Bi, and corners with 3 Bi and 3 Ru (Ru–O–Ru 141 to 159°).", "The relaxed crystal is itself among the listed phases, one built by analogy with a form of Bi₇Ta₃O₁₈.", "The band gap is indirect, from the zone-boundary point k = (0.5, 0.5, −0.5) to Γ. The least direct gap lies at the zone-boundary point k = (0.5, 0.5, 0). Here k is in the reciprocal axes of the conventional cell.", "Spin–orbit coupling changes the gap by at most a third, and on average narrows the direct gaps by under a third of the least one, so the bands are taken not to be inverted by it. Its band edges weren't searched for again with spin–orbit coupling, so its gap with that may be too wide.", "Without a U, the gap in r²SCAN of a compound with moments on an open d shell can be several times too narrow."]}, "run_times": {"relaxation_and_ground_state": ["The learned potential PET-MAD, first guess at the structure, which DFT may not use (56 atoms): 15 s on 4 vCPUs (Intel Xeon).", "r²SCAN single point, 58 runs: from 28 s (56 atoms, 35 k-points, light settings) to 7.3 min (56 atoms, 60 k-points, spin-polarised) on 16 vCPUs, summing to 2.1 h.", "r²SCAN single point (112 atoms, 75 k-points, spin-polarised): 14 min on 32 vCPUs (AMD EPYC).", "r²SCAN relaxation, 2 runs (56 atoms, spin-polarised): 36 min (120 k-points, 4 steps) and 91 min (60 k-points, 22 steps) on 16 vCPUs (AMD EPYC).", "r²SCAN single point, 5 runs (spin-polarised): from 4.6 min (56 atoms, 35 k-points, light settings) to 94 min (112 atoms, 60 k-points) on 16 vCPUs (AMD EPYC), summing to 3.2 h.", "r²SCAN single point, 6 runs (spin-polarised): from 24 min (112 atoms, 60 k-points) to 2.7 h (112 atoms, 75 k-points) on 32 vCPUs, summing to 8.6 h.", "r²SCAN relaxation, unfinished, 3 runs (112 atoms, spin-polarised): from 5.0 h (15 k-points) to 12 h (32 k-points) on 16 vCPUs (AMD EPYC), summing to 23 h.", "r²SCAN relaxation, unfinished (112 atoms, 15 k-points, spin-polarised): 5.0 h on 32 vCPUs (AMD EPYC).", "r²SCAN relaxation, 5 runs (spin-polarised): from 4.9 min (56 atoms, 60 k-points, 9 steps) to 29 min (112 atoms, 36 k-points, 16 steps) on 16 vCPUs (AMD EPYC), summing to 72 min.", "r²SCAN relaxation, with its SCF unconverged, 8 runs (spin-polarised): from 32 min (56 atoms, 60 k-points) to 8.8 h (112 atoms, 32 k-points) on 16 vCPUs (AMD EPYC), summing to 20 h.", "r²SCAN relaxation, out of memory, 6 runs (spin-polarised): from 8 s to 38 s (both of those: 56 atoms, 60 k-points) on 32 vCPUs (AMD EPYC), summing to 2.1 min.", "r²SCAN single point, with its SCF unconverged, 2 runs (56 atoms, 120 k-points, spin-polarised): 82 to 83 min each on 16 vCPUs (AMD EPYC).", "r²SCAN single point, out of memory, 3 runs (112 atoms, spin-polarised): from 6 s (60 k-points) to 12 s (75 k-points) on 32 vCPUs (AMD EPYC), summing to 24 s.", "r²SCAN single point, 6 runs (56 atoms, spin-polarised): from 29 s (12 k-points) to 3.7 min (120 k-points) on 16 vCPUs (AMD EPYC), summing to 12 min.", "r²SCAN relaxation, 3 runs (56 atoms, 60 k-points, spin-polarised): from 5.4 min (9 steps) to 7.5 min (10 steps) on 16 vCPUs (AMD EPYC), summing to 19 min.", "r²SCAN single point with band energies, 4 runs (56 atoms, spin-polarised): from 70 s (20 k-points, bands at 15 k-points) to 6.2 min (60 k-points, bands at 100 k-points) on 16 vCPUs (AMD EPYC), summing to 17 min.", "r²SCAN+SOC single point with band energies (56 atoms, 20 k-points, bands at 15 k-points): 3.2 min on 16 vCPUs (AMD EPYC).", "Together these used 1333 vCPU-hours."]}}